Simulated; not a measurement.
{"formula": "Sr2LaPaBi4", "space_group": "P2/m", "property": "band gap", "method": {"name": "HSE06, without phonons or spin–orbit coupling, but for the values that name the coupling", "program": "our DFT code", "known_error": "In our three tests on gaps that end in an empty f level, HSE06 without spin–orbit coupling lay 0 to 1.1 eV above the measured optical gap."}, "notes": ["The change that spin–orbit coupling makes to the gap is from HSE06 made self-consistent with it.", "The remaining notes are on the crystal's structure and ground state.", "Few compounds of Pa have been made, so a missing competing phase is likelier than usual.", "The ground state's two gaps alone don't show whether spin–orbit coupling has inverted the bands."], "caution": "Some of these results are doubtful; see the notes after them.", "structure": {"cell": {"a": 8.076, "b": 4.673, "c": 8.121, "beta": 109.23}, "sites": [["Sr", "1a", 0, 0, 0], ["Sr", "1e", 0.5, 0.5, 0], ["La", "1f", 0, 0.5, 0.5], ["Pa", "1g", 0.5, 0, 0.5], ["Bi", "2m", 0.2588, 0, 0.7305], ["Bi", "2n", 0.271, 0.5, 0.2752]], "relaxed_in": "r²SCAN+rVV10", "starting_structure": "a calculated one from the Alexandria database"}, "values": {"band_gap_eV": 0.45, "gap_type": "direct", "valence_top_at": "Γ", "conduction_bottom_at": "Γ", "least_direct_gap_eV": 0.45, "band_gap_with_spin_orbit_eV": 0.0}, "ground_state": {"method": "r²SCAN+rVV10", "program": "our DFT code", "energy_above_hull_meV_per_atom": 14, "band_gap_eV": 0.45, "band_gap_with_spin_orbit_eV": 0.12, "magnetic_order": "none"}, "repeats": [{"of": "relaxation and ground state", "report": ["VASP relaxed Sr₂LaPaBi₄ again in r²SCAN+rVV10, from our DFT code's structure but with its own starting spins, with VASP's own PAW files and energies of the elements. Our DFT code's values are in brackets.", "It has space group P2/m, with a = 8.080 Å (8.076 Å), b = 4.675 Å (4.673 Å), c = 8.125 Å (8.121 Å), β = 109.23° (109.23°), and no atom shifted by more than 0.001 Å within the cell.", "Formation energy: −0.953 eV per atom (−0.947).", "Volume: 36.22 Å³ per atom (36.17).", "Gap in HSE06: 0.43 eV (0.45).", "Gap in r²SCAN+rVV10: 0.45 eV (0.45).", "For the gap, VASP ran HSE06 on a coarse k-mesh. Its gap is corrected by the change in our DFT code's from that mesh to the ground state's, which is −0.04 eV."], "run_times": {"this_calculation": ["The learned potential PET-OMat, finite-difference Hessian to precondition DFT's relaxation, 2 runs (8 atoms): 9 to 10 s each on 4 vCPUs (AMD EPYC).", "Our DFT code, HSE06 single point with band energies (8 atoms, 12 k-points, bands at 1 k-point): 62 s on 16 vCPUs (Intel Xeon)."]}}], "notes_on_the_results": {"notes": ["With the coupling, any gap is under 0.05 eV."]}, "run_times": {"this_property": ["Our DFT code, HSE06 single point with band energies, 3 runs (8 atoms): from 56 s (12 k-points, bands at 5 k-points) to 3.3 min (54 k-points, bands at 7 k-points) on 16 vCPUs, summing to 7.2 min.", "Our DFT code, HSE06+SOC single point with band energies (8 atoms, 45 k-points, bands at 2 k-points): 9.4 min on 32 vCPUs (Intel Xeon).", "Together these used 6.9 vCPU-hours."]}}